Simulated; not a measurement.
{"formula": "Pb0.938Cr0.062S", "space_group": "Fm-3m", "property": "random alloy", "of": {"alloy": "Pb1-xCrxS", "x": 0.062}, "method": {"name": "r²SCAN+rVV10 on a special quasirandom cell of 64 atoms, at 0 K and without the entropy of mixing; the gap is HSE06's without spin–orbit coupling, from that cell's highest filled level to its lowest empty one", "program": "The DFT code, and icet 4.0 for the arrangement", "known_error": "In our tests on 44 magnetic insulators of 3d metals, HSE06 missed the measured gap, mostly an edge of absorption, by 0.7 eV on average, and was usually too wide."}, "notes": ["The gap is that of one small arrangement, whose outermost levels may lie on a few atoms, so it can differ in a larger cell.", "In our tests two codes' mixing energies differed by up to 1.3 meV per atom, which here would be 0.04 eV in the interaction parameter.", "The cell's spins were started in the antiferromagnetic order that was found for CrS. No other start was tried, so a lower state may exist, and a real alloy's spins may be disordered. The mixing energy is taken from each end member's own lowest state, which for PbS has no moments.", "Without a U, r²SCAN's gap in a compound with moments on an open d shell can be several times too narrow, or missing.", "HSE06 can hold up the moments of an open d shell, and open a false gap in a compound that is really a metal, or make a real gap far too wide.", "r²SCAN+rVV10 can choose the wrong magnetic order for an end member, or give one to a crystal that really has none.", "Spin–orbit coupling is left out, which may narrow the gap.", "The cell holds only 2 Cr atoms, so it is a rough stand-in for a random alloy.", "The distances are means over each shared site's 6 nearest atoms.", "The formation energy is relative to fcc Pb, antiferromagnetic bcc Cr and orthorhombic S₈."], "values": {"band_gap_eV": 0.72, "mixing_energy_meV_per_atom": 28.5, "interaction_parameter_eV_per_shared_site": 0.973, "formation_energy_eV_per_atom": -0.657, "net_spin_moment_μB_per_atom": null, "mean_sizes_of_spin_moments_in_atomic_spheres_μB": {"Cr": 3.49}, "density_g_per_cm3": 7.41, "volume_Å3_per_atom": 25.72, "volume_above_vegards_law_percent": 1.0, "mean_nearest_neighbour_distances_Å": {"Pb–S": 2.97, "Cr–S": 2.69}}, "structure": {"cell": {"a": 5.904}, "sites": [[{"Pb": 0.938, "Cr": 0.062}, "4a", 0, 0, 0], ["S", "4b", 0.5, 0.5, 0.5]], "relaxed_in": "r²SCAN+rVV10", "starting_structure": "one between the relaxed PbS and CrS, both begun in the structure of PbS, which is a measured one from the Crystallography Open Database"}, "ground_state": {"method": "r²SCAN+rVV10", "program": "dft", "energy_above_hull_meV_per_atom": 35}, "notes_on_the_results": {"notes": ["Among measured and predicted phases the hull is of PbS (Fm-3m), PbCr5S8 (C2/m) and Pb, and lies 7 meV per atom below the end members in this structure, from which the mixing energy is taken.", "The cell's net moment of 0.12 μB per atom doesn't count as a value, since it depends on how this one arrangement shares the atoms between the two directions of spin.", "The structure is the supercell's average, in PbS's symmetry, and the atoms lie up to 0.43 Å from its sites. A learned potential took the relaxation's first steps, and DFT finished it."]}, "run_times": {"this_property": ["r²SCAN+rVV10 single point, 2 runs (2 atoms, 6×6×6 k-mesh): 3 s and 5 s (spin-polarised) on 4 vCPUs (Intel Xeon 6975P-C).", "r²SCAN+rVV10 relaxation, 2 runs (2 atoms): 5 s (7×7×7 k-mesh, 5 steps) and 5 s (9×9×9 k-mesh, 4 steps) on 4 vCPUs (Intel Xeon 6975P-C).", "r²SCAN+rVV10 single point with band energies, 2 runs (2 atoms, 432 k-points): 3 s (bands at 12 k-points) and 9 s (bands at 97 k-points) on 4 vCPUs.", "r²SCAN+rVV10+SOC single point with band energies, 2 runs (2 atoms, 6×6×6 k-mesh): 3 s (bands at 7 k-points) and 6 s (with a search for the band edges over many further k-points) on 4 vCPUs.", "The learned potential PET-OMat, first guess at the structure, which DFT may not use (2 atoms): 8 s on 4 vCPUs (AMD EPYC).", "r²SCAN+rVV10 single point, 11 runs (spin-polarised): from 6 s (2 atoms, 7×7×7 k-mesh) to 15 s (8 atoms, 432 k-points, light settings) on 4 vCPUs (Intel Xeon), summing to 1.8 min.", "r²SCAN+rVV10 single point (64 atoms, 72 k-points, spin-polarised): 17 min on 16 vCPUs (Intel Xeon).", "r²SCAN+rVV10 relaxation, 4 runs (spin-polarised): from 6 s (2 atoms, 10×10×10 k-mesh, 3 steps) to 16 s (2 atoms, 14×14×14 k-mesh, 5 steps) on 4 vCPUs (Intel Xeon), summing to 49 s.", "r²SCAN+rVV10 relaxation, 4 runs (spin-polarised): from 10 s (8 atoms, 288 k-points, 6 steps) to 19 min (64 atoms, 36 k-points, 7 steps) on 16 vCPUs (Intel Xeon), summing to 20 min.", "r²SCAN+rVV10 single point with band energies, 3 runs (spin-polarised): from 13 s (4 atoms, 3,380 k-points, bands at 298 k-points) to 24 min (64 atoms, 72 k-points, bands at 30 k-points) on 16 vCPUs (Intel Xeon), summing to 44 min.", "The learned potential PET-OMat, relaxations of the shaken end members, with the choice of their supercell (64 atoms): 30 s on 4 vCPUs (AMD EPYC).", "icet and the learned potential PET-OMat, search for a special quasirandom structure, and its relaxation to start DFT from (64 atoms): 42 s on 4 vCPUs (AMD EPYC).", "HSE06 single point with band energies, 3 runs (64 atoms, 4 k-points, spin-polarised): from 4.8 min (bands at 2 k-points) to 18 min (bands at 7 k-points) on 32 vCPUs (Intel Xeon), summing to 30 min.", "PBEsol+U single point, 2 runs (64 atoms, 4 k-points, spin-polarised): 32 to 50 s each on 16 vCPUs (Intel Xeon).", "PBEsol+U search for the lowest filling of the orbitals (64 atoms, 4 k-points, spin-polarised, light settings): 11 min on 16 vCPUs (Intel Xeon).", "Together these used 41 vCPU-hours.", "Of these, the runs added for a random alloy's supercell (methods run: r²SCAN+rVV10, a learned potential, HSE06, PBEsol+U) used 41 vCPU-hours.", "A calculation may also rest on runs that weren't added for it.", "Its runs, timed or not, include those on its pure end members."]}}